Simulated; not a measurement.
{"material": "amorphous Sb₃₃Sn₁₅Se₅₂", "nominal_atomic_percent": {"Sb": 33.0, "Se": 52.0, "Sn": 15.0}, "how_its_cells_were_made": "A learned potential (a NEP) cooled 6 melts of about 100 atoms (starting temperature 1200 K) at 0.7 to 2.1 K/ps, under 0.3 GPa, and another, PET-MAD, annealed them. VASP, in r²SCAN+rVV10 without spin, then relaxed each glass's atoms and volume at 0 K. The melts were cooled under a load, which was chosen to bring six trial glasses near their measured densities. So fast a quench leaves more disorder than a real glass has, and the composition may really crystallise or unmix.", "remarks": ["Some of these results are doubtful; see the notes after them."], "cell": "Number 2 of 5. One cell's values scatter about the glass's.", "atoms_in_the_cell": {"Sb": 32, "Se": 51, "Sn": 15}, "structure": {"method": "A learned potential's quench, last relaxed in r²SCAN+rVV10 by our DFT code.", "cubic_cell_side_angstrom": 14.315, "positions_angstrom": {"Sb": [[8.63, 12.8, 1.9], [5.34, 8.6, 13.1], [13.02, 4.68, 1.15], [7.69, 1.92, 13.48], [12.33, 11.83, 14.2], [6.61, 9.38, 3.41], [10.16, 0.45, 9.44], [11.27, 10.91, 9.83], [12.4, 13.85, 5.7], [11.89, 2.06, 7.17], [3.07, 8.09, 4.65], [7.43, 3.19, 8.46], [3.54, 1.86, 9.27], [7.31, 3.19, 4.23], [5.79, 5.54, 5.18], [9.13, 5.88, 0.43], [6.91, 9.95, 11.12], [10.15, 10.26, 2.4], [4.61, 6.44, 9.23], [9.19, 3.85, 6.28], [13.86, 1.34, 9.13], [4.6, 1.33, 3.22], [13.48, 3.6, 5.3], [4.87, 4.52, 13.28], [3.04, 10.95, 10.42], [1.91, 0.6, 5.87], [11.69, 0.85, 1.98], [14.08, 10.03, 9.47], [0.9, 6.11, 8.43], [2.26, 7.82, 0.92], [8.54, 11.2, 13.14], [8.26, 6.58, 6.42]], "Se": [[10.64, 5.98, 11.74], [13.25, 13.01, 2.17], [7.89, 6.07, 8.94], [13.5, 13.11, 12.24], [3.02, 13.55, 3.68], [2.07, 0.71, 11.06], [13.76, 6.85, 6.34], [10.85, 12.5, 7.51], [0.56, 7.51, 2.88], [0.24, 13.19, 7.02], [0.25, 5.75, 13.53], [6.04, 1.21, 5.44], [5.37, 9.02, 5.79], [3.21, 8.58, 11.53], [4.7, 4.57, 7.32], [6.44, 0.09, 0.46], [0.13, 9.97, 14.04], [8.33, 0.7, 7.58], [13.99, 1.43, 3.97], [8.49, 13.59, 11.13], [9.37, 2.93, 10.32], [3.92, 5.91, 1.65], [1.79, 10.24, 5.57], [3.15, 2.31, 0.39], [6.35, 12.0, 3.38], [12.49, 10.45, 4.81], [6.81, 11.5, 7.84], [5.88, 2.61, 11.67], [13.29, 3.53, 10.59], [3.67, 13.95, 7.71], [13.7, 7.56, 10.07], [10.28, 8.9, 8.58], [5.14, 12.06, 11.54], [8.52, 6.16, 2.97], [1.39, 2.69, 7.89], [11.44, 4.19, 3.83], [8.3, 9.26, 0.76], [6.43, 6.43, 12.25], [10.47, 14.04, 14.19], [13.73, 2.03, 14.19], [10.64, 3.63, 0.28], [11.6, 7.05, 1.15], [6.86, 3.93, 0.69], [9.72, 0.11, 3.65], [3.07, 4.89, 10.63], [3.59, 9.55, 2.5], [10.72, 9.89, 12.41], [2.71, 7.86, 7.94], [3.17, 3.21, 4.32], [2.86, 12.62, 0.24], [8.95, 9.69, 4.68]], "Sn": [[1.96, 4.12, 2.11], [1.37, 11.76, 12.65], [11.1, 4.8, 9.31], [6.38, 13.77, 9.32], [4.31, 0.22, 13.02], [1.33, 3.12, 12.5], [0.37, 10.32, 3.12], [8.57, 12.44, 5.9], [1.36, 0.25, 1.55], [12.74, 7.64, 12.82], [13.84, 9.41, 6.66], [9.11, 7.88, 10.73], [11.65, 1.97, 12.47], [4.87, 11.83, 5.94], [10.97, 6.9, 3.94]]}}, "density": {"method": "The volume that VASP's r²SCAN+rVV10 gave after the learned potential's quench.", "known_error": "It was about 4% under the measured density in 32 chalcogenide glasses and films.", "g_per_cm3": 5.49}, "thermal_conductivity": {"method": "Calculated by the harmonic theory of Allen and Feldman, in r²SCAN+rVV10 without spin, by our plane-wave PAW DFT code. That relaxed the cell's atoms again at its volume, to 0.003 eV/Å, and found its force constants by perturbation theory, at 300 eV and Γ. They were interpolated to 4×4×4 wavevectors, with the long-ranged forces of the Born charges. A mode's diffusivity sums its couplings to the others by the heat flux, and we gave that sum's delta function a Gaussian's standard deviation of 0.34 meV, which is four spacings of the lower half of the modes. The modes have Bose–Einstein statistics, and the structure is frozen at every temperature. Anharmonicity, the long free paths of sound waves, any electrons' heat and a film's interfaces are left out.", "known_error": "It usually reads low, and it failed its check on changes. For about 35 chalcogenide glasses and films at room temperature, it gave a median of about 0.75 of the measured value, and 0.6 to 1.15 for eight in ten. Most bulk selenides read about 0.7, as did Ge₂Sb₂Te₅, the best-measured film, while one laboratory's films and two Te-rich glasses mostly read high. It followed the changes among bulk Ge–Ga–Se glasses, but among like tellurides it did worse than assuming none. Other temperatures are unchecked, and many such glasses soften or crystallise below 600 K.", "at_300_k_w_per_m_k": 0.21, "along_x_y_and_z_at_300_k_w_per_m_k": [0.23, 0.189, 0.211], "by_temperature_w_per_m_k": {"100 K": 0.188, "150 K": 0.201, "200 K": 0.206, "250 K": 0.209, "300 K": 0.21, "400 K": 0.212, "500 K": 0.212, "600 K": 0.213}}, "dielectric_response": {"method": "Perturbation theory in r²SCAN+rVV10 by our DFT code, on one shifted k-point, with the ions' part from the harmonic modes at Γ. One soft mode can dominate that part in a cell.", "known_error": "These weren't checked against measurements, and defect levels in a quenched cell's gap can inflate them. In 99 chalcogenide cells the electronic constant was a median 6% above that of a method in VASP, and the static one 9%. In this cell, the program warned that the k-points may be too few for this response.", "electronic_dielectric_constant": 14.8, "static_dielectric_constant": 47.9, "mean_born_charges_e": {"Sb": 2.8, "Se": -2.8, "Sn": 3.54}}, "notes_on_the_results": {"remarks": ["1 of the 6 melts showed Bragg peaks at first, and ended amorphous only when cooled again, faster.", "1 of the 6 melts ended with crystallites or stacked layers, and is left out."]}, "run_times": ["r²SCAN+rVV10 relaxation, perturbation theory with a field and Allen–Feldman sums in our DFT code (98 atoms): 1,010 s on 16 vCPUs (AMD EPYC)."]}